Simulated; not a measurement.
{"formula": "GdTa4O12", "space_group": "Pm", "property": "magnetic ground state among collinear orders", "method": {"name": "r²SCAN", "program": "dft", "known_error": "On compounds whose moments are Gd's in our tests, it told rightly whether a magnet has a net moment or is an antiferromagnet in 74 of 88, and gave a net moment to 14 of the 68 antiferromagnets. Its competing phases and elements may have used one too. Put on one zero, their energies agreed within 0.13 meV per atom in nine of ten, but about one magnetic run in fifty ended in another state."}, "notes": ["The moments are spins alone, and a site's is that within a sphere whose radius is about 0.4 of its atom's shortest bond.", "A label such as O7 counts that element's sites, in the structure's order.", "The values with spin–orbit coupling rest on a further run, with no atom moved and the spins started along c. All the others leave it out."], "caution": "Some of these results are doubtful; see the notes after them.", "structure": {"cell": {"a": 5.4, "b": 7.863, "c": 5.457, "beta": 90.64}, "sites": [["Gd", "1a", 0, 0, 0], ["Ta", "2c", 0.0021, 0.2688, 0.5303], ["Ta", "2c", 0.5001, 0.2567, 0.0361], ["O", "1a", 0.5735, 0, 0.0622], ["O", "1a", 0.9477, 0, 0.5338], ["O", "1b", 0.0916, 0.5, 0.5447], ["O", "1b", 0.4495, 0.5, 0.0143], ["O", "2c", 0.2049, 0.2065, 0.2521], ["O", "2c", 0.2598, 0.1956, 0.7758], ["O", "2c", 0.7143, 0.2812, 0.3278], ["O", "2c", 0.7888, 0.2527, 0.8262]], "relaxed_in": "r²SCAN", "starting_structure": "a calculated one from the Materials Project"}, "values": {"magnetic_order": "ferromagnetic", "kind_of_order_is_decided_in_this_method": false, "net_moment_μB_per_formula_unit": 8.0, "magnetisation_T": 0.4, "site_moments_μB": {"Gd": 6.87, "O7": 0.04, "O6": 0.04, "O2": 0.66, "O5": 0.03}, "with_spin_orbit": {"sizes_of_spin_moments_μB": {"Gd": 6.84, "O": {"from": 0.0, "to": 0.66}}, "net_spin_moment_μB_per_formula_unit": 7.97}, "without_it_on_the_same_k_points": {"sizes_of_spin_moments_μB": {"Gd": 6.87, "O": {"from": 0.0, "to": 0.66}}, "net_spin_moment_μB_per_formula_unit": 8.0}, "list_of_orders_from_another_structure_or_filling": [{"order": "parallel spins with the moments on O reversed", "energy_meV_per_magnetic_atom": -20}, {"order": "parallel spins", "energy_meV_per_magnetic_atom": 0}, {"order": "spins opposed in none of the Gd–Gd pairs at 5.47 Å and all at 7.81 Å", "energy_meV_per_magnetic_atom": 1.1}, {"order": "spins opposed in 1/4 of the Gd–Gd pairs at 5.47 Å and none at 7.81 Å", "energy_meV_per_magnetic_atom": 19.3}, {"order": "spins opposed in all of the Gd–Gd pairs at 5.47 Å and none at 7.81 Å", "energy_meV_per_magnetic_atom": 42}]}, "ground_state": {"method": "r²SCAN", "program": "dft", "energy_above_hull_meV_per_atom": 98}, "notes_on_the_results": {"notes": ["By their coarse meshes of k-points, the list's energies can be several meV off.", "The runs in the list of orders had another structure, spin state or filling of the orbitals than the ground state, so their energies don't measure the coupling of its spins.", "The crystal's relaxation began in space group Amm2 with 17 atoms in the primitive cell, and didn't keep that symmetry.", "The magnetic order is undecided, since the lowest states are too close to rank with confidence. One of them has opposed spins and no net moment, and the values are for another. The pairs that O bridges at over 140° are Gd–O–Gd at 5.46 Å (168°).", "This is the lowest state found from 11 collinear starts. The list's distances and energies, per Gd, are from rougher runs with fewer k-points, on the structure to which parallel spins first relaxed. With the two compared states relaxed and with the full k-points, the best other state lies 0.2 meV per Gd higher. The best other state turns over less often than the simplest orders do, as with two layers up and two down. Against parallel spins, one of the simplest lies at +59 meV per Gd with the full k-points, and any that had only a rougher run may lie lower. The gap depends on the order: in r²SCAN and on the same k-points, another state, with opposed spins and no net moment, has a gap that is 0.07 eV wider. The list leaves out further states, from +43 up.", "Parallel spins gain 57 meV per Gd by a distortion that changes the crystal's symmetry, to which an opposed order led, and the comparison allows for that.", "In r²SCAN, a gap as narrow as this crystal's is often half the real one, or less."]}}